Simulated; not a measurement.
{"formula": "Co2NiAl", "space_group": "I-4m2", "property": "relaxed structure and formation energy", "method": {"name": "r²SCAN", "program": "dft", "known_error": "On magnetic metals in our tests, it missed measured formation enthalpies by 0.08 eV per atom and volumes by 2% on average. Its competing phases and elements may have used any of our builds. Put on one zero, their energies agreed within 0.13 meV per atom in nine of ten, but about one magnetic run in fifty ended in another state."}, "notes": ["A learned potential took the relaxation's first steps, and DFT finished it. No distortion of lower symmetry was looked for, except any that an order of spins or orbitals brings, so the crystal may be unstable against one.", "The hull is built from a list of measured and predicted phases of these elements, in the same method. Most of those were relaxed by a learned potential and then loosely by DFT, which in a few left the potential's cell as it was.", "In our tests the cohesive energies of 22 transition metals missed by 0.4 eV per atom on average, and a compound carries its elements' errors in proportion.", "The states at the Fermi level are averaged over about 0.1 eV.", "A label such as Co1 counts that element's sites, in the structure's order.", "The formation energy is relative to ferromagnetic fcc Co (lower in r²SCAN than its usual form), ferromagnetic fcc Ni and fcc Al.", "r²SCAN puts the magnetic metals Cr, Fe and Co too low in energy beside many of their compounds, so one that has been made can seem unstable, most of all where that element is among its competing phases. In our tests, the formation energies of CoSb, Co₂P, Zr₂Co, HfCo₂, FeGe, FeSi and Cr₃Si lay about 0.1 to 0.2 eV per atom above measured ones, but those of Pt's alloys with Cr or Fe (CrPt₃, FePt, FePt₃ and Fe₃Pt) lay about as far below.", "r²SCAN can give a metal moments that are too large, or that the real one lacks, and can choose the wrong order."], "caution": "Some of these results are doubtful; see the notes after them.", "values": {"formation_energy_eV_per_atom": -0.247, "energy_above_hull_meV_per_atom": 91, "cohesive_energy_eV_per_atom": 4.67, "band_gap_eV": 0.0, "states_at_fermi_level_per_eV_per_atom": 0.74, "unenhanced_sommerfeld_coefficient_mJ_per_K2_per_mol_of_atoms": 1.74, "density_g_per_cm3": 7.4, "volume_Å3_per_atom": 11.42, "magnetic_order": "ferromagnetic", "kind_of_order_is_decided_in_this_method": true, "net_moment_μB_per_formula_unit": 3.89, "dimensions_of_bonding": 3, "is_polar": false, "nearest_neighbours_Å": {"Co–Al": 2.46, "Co–Co": 2.46, "Co–Ni": 2.46}, "neighbours": {"Co1": "4 Co at 2.46 Å, 4 Al at 2.46 Å and 6 Ni (4 at 2.82 and 2 at 2.88 Å)", "Co2": "4 Co at 2.46 Å, 4 Ni at 2.46 Å and 6 Al (4 at 2.82 and 2 at 2.88 Å)", "Ni": "10 Co (4 at 2.46, 4 at 2.82 and 2 at 2.88 Å) and 4 Al at 2.46 Å", "Al": "10 Co (4 at 2.46, 4 at 2.82 and 2 at 2.88 Å) and 4 Ni at 2.46 Å"}, "shortest_distances_of_other_pairs_Å": {"Ni–Ni": 3.98, "Al–Al": 3.98}, "lowest_mixture_of_other_formulas": [{"formula": "NiAl", "space_group": "Pm-3m", "share_of_atoms": 0.5, "formation_energy_eV_per_atom": -0.676, "structure_is_from": "the Materials Project"}, {"formula": "Co", "share_of_atoms": 0.5}], "energy_above_that_mixture_meV_per_atom": 91}, "structure": {"cell": {"a": 3.985, "c": 5.754}, "sites": [["Co", "2a", 0, 0, 0], ["Co", "2c", 0, 0.5, 0.25], ["Ni", "2b", 0, 0, 0.5], ["Al", "2d", 0, 0.5, 0.75]], "relaxed_in": "r²SCAN", "before_relaxation": {"source": "a calculated one from the Alexandria database", "space_group": "I-4m2", "cell": {"a": 3.674, "c": 6.749}, "sites": [["Co", "2a", 0, 0, 0], ["Co", "2c", 0, 0.5, 0.25], ["Ni", "2b", 0, 0, 0.5], ["Al", "2d", 0, 0.5, 0.75]]}}, "notes_on_the_results": {"notes": ["The crystal's relaxation moved far from the starting structure.", "The crystal's structure is within 0.1 Å of space group F-43m.", "Another structure of this formula, one from the Materials Project in space group I4/mmm, lies 28 meV per atom above the crystal."]}, "run_times": {"relaxation_and_ground_state": ["The learned potential PET-OMat, first guess at the structure, which DFT may not use (4 atoms): 13 s on 4 vCPUs (AMD EPYC).", "r²SCAN single point, 11 runs: from 9 s to 23 s (both of those: 4 atoms, 10×10×10 k-mesh, spin-polarised, light settings) on 4 vCPUs, summing to 2.6 min.", "r²SCAN single point, 10 runs (spin-polarised): from 7 s (8 atoms, 500 k-points, light settings) to 40 s (16 atoms, 256 k-points, light settings) on 16 vCPUs, summing to 3.1 min.", "r²SCAN relaxation, 2 runs (4 atoms, 800 k-points, spin-polarised): 33 s (8 steps) and 41 s (4 steps) on 4 vCPUs.", "r²SCAN relaxation, 5 runs (spin-polarised): from 14 s (8 atoms, 392 k-points, 6 steps) to 71 s (8 atoms, 864 k-points, 5 steps) on 16 vCPUs (Intel Xeon), summing to 3.7 min.", "r²SCAN single point (4 atoms, 972 k-points, spin-polarised, light settings): 85 s on 4 vCPUs (AMD EPYC).", "r²SCAN single point with band energies (4 atoms, 17×17×17 k-mesh, bands at 424 k-points, spin-polarised): 16 s on 16 vCPUs (AMD EPYC).", "Together these used 2.2 vCPU-hours."]}}